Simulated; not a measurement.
{"formula": "Y4C3", "space_group": "I-43d", "property": "lattice thermal conductivity", "of": {"temperature_K": 600}, "method": {"name": "the phonons' Boltzmann equation with three-phonon, four-phonon and isotope scattering, and wave-like tunnelling between branches, on forces from r²SCAN", "program": "The DFT code, phono3py 4.13 and FourPhonon 1.3, with our own scripts for the force constants", "known_error": "In our test of r²SCAN near 300 K on 7 crystals with such strongly damped phonons, it was typically a factor of 1.4 from the measured value, and mostly too low."}, "notes": ["The conductivity is a mean over directions, for the perfect lattice as it is at 0 K, whether or not that survives to this temperature.", "The force constants were fitted to the forces in 56 randomly displaced supercells, with Born charges found by perturbation theory with r²SCAN.", "The strongest bonds set the cubic forces' share, which says little of a loosely held atom.", "The carriers' medians are weighted by the heat that each mode carries, and that of the free path needn't be the product of the other two. These medians follow whichever modes still carry the heat, so more scattering can raise them.", "Branches are counted from the lowest at each wavevector.", "The phonons' mesh has 729 wavevectors, and a listed mode's share of the heat is that of all its equivalent wavevectors together. The modes nearest Γ also stand for the longer waves that the mesh misses, so their shares, and those of the lowest frequencies, depend on the mesh. The four-phonon rates are sampled at random, so the lifetime and share of a mode that is scattered mostly that way can be far off.", "Tunnelling between branches is in the conductivity, and is left out of the shares of the heat and of the medians.", "The grains' walls are taken to scatter every phonon.", "Wavevectors q are in the reciprocal axes of the conventional cell.", "The remaining notes are on the crystal's structure and ground state.", "In an intermetallic compound, boride, carbide or silicide of a transition metal, the gap in r²SCAN can be too wide as well as too narrow."], "caution": "Some of these results are doubtful; see the notes after them.", "values": {"conductivity_W_per_m_K": 2.1, "isotopically_pure_conductivity_W_per_m_K": 2.1, "conductivity_in_100_nm_grains_W_per_m_K": 1.9, "frequency_below_which_heat_is_carried_in_100_nm_grains_cm-1": {"50%": 121, "90%": 230}, "percent_of_heat_by_the_lowest_three_branches_in_100_nm_grains": 41, "lattice_thermal_diffusivity_mm2_per_s": 0.91, "isochoric_heat_capacity_MJ_per_m3_K": 2.27, "heat_carriers": {"median_free_path_nm": 2.1, "median_speed_km_per_s": 2.3, "median_lifetime_ps": 0.95, "percent_of_heat_capacity_that_carries_half_the_heat": 5.8}, "frequency_below_which_heat_is_carried_cm-1": {"50%": 104, "90%": 226}, "percent_of_heat_by_frequency_cm-1": {"0 to 50": 27, "50 to 100": 22, "100 to 150": 20, "150 to 200": 14, "200 to 250": 10, "250 to 300": 2, "300 to 350": 0, "350 to 400": 0, "400 to 450": 0, "over 450": 5}, "percent_of_heat_by_branch": {"1": 9, "2": 25, "3": 13, "4": 2, "5": 1, "6": 1, "7 to 42": 49}, "modes_that_carry_the_most_heat": [{"branch": 2, "at": "q = (1/9, 1/9, 0)", "equivalent_wavevectors": 12, "frequency_cm-1": 19, "speed_km_per_s": 2.8, "lifetime_ps": 35, "percent_of_heat": 10.7}, {"branch": 3, "at": "q = (1/9, 1/9, 0)", "equivalent_wavevectors": 12, "frequency_cm-1": 31, "speed_km_per_s": 4.7, "lifetime_ps": 4.4, "percent_of_heat": 3.7}, {"branch": 2, "at": "q = (2/9, 1/9, 1/9)", "equivalent_wavevectors": 24, "frequency_cm-1": 29, "speed_km_per_s": 2.9, "lifetime_ps": 4.7, "percent_of_heat": 2.3}, {"branch": 3, "at": "q = (2/9, 1/9, 1/9)", "equivalent_wavevectors": 24, "frequency_cm-1": 56, "speed_km_per_s": 4.7, "lifetime_ps": 1.8, "percent_of_heat": 2.3}, {"branch": 2, "at": "q = (1/3, 2/9, 1/9)", "equivalent_wavevectors": 48, "frequency_cm-1": 48, "speed_km_per_s": 3.0, "lifetime_ps": 2.3, "percent_of_heat": 2.0}, {"branch": 2, "at": "q = (1/3, 1/9, 0)", "equivalent_wavevectors": 24, "frequency_cm-1": 40, "speed_km_per_s": 2.9, "lifetime_ps": 3.8, "percent_of_heat": 1.6}, {"branch": 2, "at": "q = (4/9, 1/9, 1/9)", "equivalent_wavevectors": 24, "frequency_cm-1": 55, "speed_km_per_s": 3.1, "lifetime_ps": 2.4, "percent_of_heat": 1.1}, {"branch": 2, "at": "q = (2/9, 2/9, 0)", "equivalent_wavevectors": 12, "frequency_cm-1": 38, "speed_km_per_s": 2.8, "lifetime_ps": 4.7, "percent_of_heat": 0.9}], "heat_capacity_weighted_anharmonic_linewidth_percent_of_frequency": 5.7, "that_linewidth_without_four_phonon_scattering_percent": 3.4, "cubic_forces_at_classical_thermal_displacements_percent_of_harmonic": 20, "four_phonon_percent_of_heat_carrying_phonons_scattering": 39, "tunnelling_percent_of_conductivity": 37}, "structure": {"cell": {"a": 7.879}, "sites": [["Y", "16c", 0.0447, 0.0447, 0.0447], ["C", "12a", 0.375, 0, 0.25]], "relaxed_in": "r²SCAN", "starting_structure": "a calculated one from the Alexandria database"}, "ground_state": {"method": "r²SCAN", "program": "dft", "energy_above_hull_meV_per_atom": 52, "magnetic_order": "none"}, "notes_on_the_results": {"notes": ["The conductivity would be 52% higher without four-phonon scattering, and 1% lower in the relaxation-time approximation.", "Our own correction for the longest sound waves, which phono3py's mesh samples poorly, gives 5% of the conductivity.", "Tunnelling isn't calculated again for the mean values without four-phonon scattering, with one isotope of each element and in grains, but is held at 0.75 W/(m K).", "By the fitted force constants, the lowest optical mode at Γ is 72 cm⁻¹, with 69% of its kinetic energy on Y and 31% on C; and the lowest mode of the waves that double the cell, at N, is 58 cm⁻¹, moving the atoms mostly across the wavevector, with 78% of its kinetic energy on Y and 22% on C.", "At 600 K its phonons are strongly damped. Heat then also shifts their frequencies, which is left out, and can change the value by a third or more.", "A separate calculation of its harmonic spectrum, by frozen waves, found no imaginary mode at its own wavevectors."]}, "run_times": {"this_property": ["Drawing of randomly displaced supercells: 1 s on 4 vCPUs (AMD EPYC).", "r²SCAN single point, 60 runs: from 6 s (42 atoms, 9 k-points) to 34 s (70 atoms, 16 k-points) on 16 vCPUs (AMD EPYC), summing to 16 min.", "r²SCAN DFPT permittivity and Born charges with their ground state (14 atoms, 6×6×6 k-mesh, further k-points of its own for the field's response): 38 s on 16 vCPUs (AMD EPYC).", "phono3py and FourPhonon, phonon Boltzmann transport with three-phonon scattering and randomly sampled four-phonon processes, after a fit of force constants to given forces (14 atoms, 729 three-phonon q-points): 98 s on 16 vCPUs (Intel Xeon).", "Together these used 4.8 vCPU-hours."]}}